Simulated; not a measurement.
{"formula": "AcAg2BS4", "space_group": "I222", "property": "effective masses", "method": {"name": "r²SCAN without spin–orbit coupling or phonons, as the bare bands' conductivity masses, averaged over each edge's carriers at 300 K", "program": "The DFT code and BoltzTraP2 26.3.1", "known_error": "In our tests against HSE06 with spin–orbit coupling, r²SCAN's mean masses were 8% off for the electrons of 12 semiconductors and 13% off for the holes of nine, which were mostly too light."}, "notes": ["A carrier's mass is the harmonic mean over directions.", "The distance to the next band is the least at one k-point, among the states within 0.1 eV of the edge.", "Coordinates of k are in the reciprocal axes of the conventional cell.", "The remaining notes are on the crystal's structure and ground state.", "r²SCAN puts Cu's and Ag's filled d levels too high, so such a compound's gap is typically 0.6 to 1.1 eV too narrow, and can close."], "structure": {"cell": {"a": 6.583, "b": 6.592, "c": 7.433}, "sites": [["Ag", "4i", 0, 0, 0.2382], ["Ac", "2b", 0.5, 0, 0], ["B", "2d", 0, 0.5, 0], ["S", "8k", 0.1742, 0.3272, 0.1436]], "relaxed_in": "r²SCAN", "starting_structure": "a calculated one from the Alexandria database"}, "values": {"electron_mass_mₑ": 0.58, "electron_masses_by_direction_mₑ": {"along c": 0.41, "along a": 0.67, "along b": 0.77}, "electron_density_of_states_mass_mₑ": 0.59, "effective_density_of_conduction_states_at_300_K_per_cm3": 1.1e+19, "conduction_bottom_at": "zone-boundary point k = (0, 0, 1)", "distance_to_the_next_conduction_band_eV": 1.54, "hole_mass_mₑ": 0.49, "hole_masses_by_direction_mₑ": {"along b": 0.39, "along a": 0.44, "along c": 0.73}, "hole_density_of_states_mass_mₑ": 0.49, "effective_density_of_valence_states_at_300_K_per_cm3": 8.7e+18, "valence_top_at": "zone-boundary point k = (0, 0, 1)", "distance_to_the_next_valence_band_eV": 1.66}, "ground_state": {"method": "r²SCAN", "program": "dft", "energy_above_hull_meV_per_atom": 22, "magnetic_order": "none"}, "run_times": {"this_property": ["r²SCAN single point with band energies, 3 runs (8 atoms, 4×4×4 k-mesh): from 19 s (bands at 39 k-points) to 48 s (bands at 152 k-points) on 4 vCPUs (Intel Xeon), summing to 87 s.", "r²SCAN single point with band energies, 3 runs (8 atoms, 4×4×4 k-mesh): from 14 s (bands at 181 k-points) to 28 s (bands at 320 k-points) on 16 vCPUs (Intel Xeon), summing to 68 s.", "BoltzTraP2, band interpolation and Boltzmann transport (8 atoms, 2 bands, 412 irreducible k-points): 14 s on 4 vCPUs (Intel Xeon).", "Together these used 25 vCPU-minutes."]}}